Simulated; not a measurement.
{"formula": "MnPtO4", "space_group": "I4_1md", "property": "relaxed structure and formation energy", "method": {"name": "r²SCAN+U (U = 1.7 eV on Mn)", "program": "our DFT code", "known_error": "On oxides and halides with a U in our tests, it missed measured formation enthalpies by 0.03 eV per atom and volumes by 1% on average. Its competing phases and elements may have used any of our builds. Put on one zero, their energies agreed within 0.13 meV per atom in nine of ten, but about one magnetic run in fifty ended in another state."}, "notes": ["A learned potential took the relaxation's first steps, and DFT finished it. No distortion of lower symmetry was looked for, except any that an order of spins or orbitals brings, so the crystal may be unstable against one.", "The values with spin–orbit coupling rest on a further run, with no atom moved and the spins started along c. All the others leave it out. In our tests on six compounds, our DFT code and VASP differed by 0.01 eV per atom on average in the coupling's effect on the formation energy.", "The hull is built from a list of measured and predicted phases of these elements, in the same method. Most of those were relaxed by a learned potential and then loosely by DFT, which in a few left the potential's cell as it was.", "The energies of the metals with a U, and of O₂, F₂ and Cl₂, each have a shift that is fitted to measured formation enthalpies.", "A label such as O1 counts that element's sites, in the structure's order.", "The formation energy is relative to Mn's fitted energy, fcc Pt and O₂'s fitted energy.", "Our list of phases has no other structure of this formula, so none was compared.", "Its gap is called direct or indirect in the zone of the magnetic cell, which is twice as large as the crystal's primitive cell and folds its bands.", "In our tests on oxides, the gap in r²SCAN with a U missed measured ones by 0.5 eV on average, and was about as often too wide as too narrow.", "r²SCAN+U can choose the wrong magnetic order, or give one to a crystal that really has none."], "caution": "Some of these results are doubtful; see the notes after them.", "structure": {"cell": {"a": 6.326, "c": 6.041}, "sites": [["Mn", "4a", 0, 0, 0], ["Pt", "4a", 0, 0, 0.4972], ["O", "8b", 0, 0.1896, 0.7584], ["O", "8b", 0, 0.1958, 0.2369]], "relaxed_in": "r²SCAN+U (U = 1.7 eV on Mn)", "before_relaxation": {"source": "a calculated one from the Alexandria database", "space_group": "I4_1md", "cell": {"a": 6.444, "c": 6.298}, "sites": [["Mn", "4a", 0, 0, 0], ["Pt", "4a", 0, 0, 0.489], ["O", "8b", 0, 0.1922, 0.7441], ["O", "8b", 0, 0.1951, 0.24]]}}, "values": {"formation_energy_eV_per_atom": -1.26, "energy_above_hull_meV_per_atom": 20, "band_gap_eV": 0.13, "gap_is_direct": false, "least_direct_gap_eV": 0.37, "density_g_per_cm3": 8.63, "volume_Å3_per_atom": 10.07, "magnetic_order": "antiferromagnetic", "kind_of_order_is_decided_in_this_method": true, "net_moment_μB_per_formula_unit": 0.0, "formation_energy_with_spin_orbit_eV_per_atom": -1.276, "band_gap_with_spin_orbit_eV": 0.14, "dimensions_of_bonding": 3, "is_polar": true, "nearest_neighbours_Å": {"Mn–O": 1.89, "Pt–O": 1.96}, "neighbours": {"Mn": "6 O (4 at 1.89 and 2 at 1.93 Å) [MnO₆ octahedron, angles 79 to 100°]", "Pt": "6 O (2 at 1.96, 2 at 1.98 and 2 at 2.00 Å) [PtO₆ octahedron, angles 74 to 105°]", "O1": "1 Mn at 1.89 Å and 2 Pt at 1.96 and 1.98 Å", "O2": "2 Mn at 1.89 and 1.93 Å and 1 Pt at 2.00 Å"}, "shortest_distances_of_other_pairs_Å": {"Mn–Pt": 3.0, "Mn–Mn": 3.51, "Pt–Pt": 3.51}, "lowest_mixture_of_other_formulas": [{"formula": "MnO2", "space_group": "P4_2/mnm", "share_of_atoms": 0.5, "formation_energy_eV_per_atom": -1.836, "structure_is_from": "the Materials Project"}, {"formula": "PtO2", "space_group": "Pnnm", "share_of_atoms": 0.5, "formation_energy_eV_per_atom": -0.724, "structure_is_from": "the Materials Project"}], "energy_above_that_mixture_meV_per_atom": 20}, "notes_on_the_results": {"notes": ["Through its 6 O, Mn shares edges with 2 Pt, and corners with 4 Mn (Mn–O–Mn 133°) and 4 Pt. Through its 6 O, Pt shares edges with 2 Mn, and corners with 4 Mn and 4 Pt (Pt–O–Pt 125°).", "The relaxed crystal is itself among the listed phases, one from Alexandria.", "Occupations of the d shells' natural orbitals, out of 1 for each spin, with U = 1.7 eV on Mn: Mn, majority 0.99 × 3, 0.47, 0.45 and minority 0.31 × 2, 0.19, 0.17, 0.07.", "The electrons with a U may settle in several states, and this is the lowest that a search found in this cell.", "Spin–orbit coupling changes the gap by at most a third, and on average narrows the direct gaps by under a third of the least one, so the bands are taken not to be inverted by it."]}, "run_times": {"relaxation_and_ground_state": ["The learned potential PET-OMat, first guess at the structure, which DFT may not use (12 atoms): 9 s on 4 vCPUs (AMD EPYC).", "Our DFT code, r²SCAN+U single point, 23 runs: from 6 s (12 atoms, 72 k-points, spin-polarised) to 31 s (12 atoms, 6×6×6 k-mesh, spin-polarised, light settings) on 4 vCPUs (AMD EPYC), summing to 6.5 min.", "Our DFT code, r²SCAN+U single point, 11 runs (spin-polarised): from 11 s (24 atoms, 108 k-points, light settings) to 68 s (24 atoms, 384 k-points) on 16 vCPUs, summing to 4.1 min.", "Our DFT code, r²SCAN+U search for the lowest filling of the orbitals, 2 runs (spin-polarised, light settings): 5 s (12 atoms, 3×3×3 k-mesh) and 19 s (24 atoms, 16 k-points) on 4 vCPUs (AMD EPYC).", "Our DFT code, r²SCAN+U relaxation, 2 runs (spin-polarised): 24 s (12 atoms, 7×7×7 k-mesh, 7 steps) and 91 s (24 atoms, 144 k-points, 5 steps) on 16 vCPUs (Intel Xeon).", "Our DFT code, r²SCAN+U single point with band energies, 4 runs (24 atoms, spin-polarised): from 16 s (50 k-points, bands at 12 k-points) to 94 s (384 k-points, bands at 145 k-points) on 16 vCPUs (AMD EPYC), summing to 3.0 min.", "Our DFT code, r²SCAN+U+SOC single point with band energies, 2 runs (24 atoms, 50 k-points): 31 s (with a search for the band edges over many further k-points) and 32 s (bands at 12 k-points) on 16 vCPUs (AMD EPYC).", "Together these used 3.1 vCPU-hours."]}}